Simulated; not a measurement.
{"formula": "Pr3WO6(BO3)", "space_group": "P6_3", "property": "surface energy and band edges", "of": {"face": "(1 1 -2 0)", "termination": "Pr, with Pr at 0.34 Å and 2 O at 0.48 Å beneath it as cut"}, "method": {"name": "r²SCAN on a slab, with HSE06 for the band edges that are marked so", "program": "our DFT code", "known_error": "In our tests on ten faces, ionisation energies were on average 0.4 eV off in HSE06 and 0.8 in r²SCAN, and up to 1.1 and 1.7 too low (MgO), and seven faces' affinities 0.3 and 0.4 eV off on average, and up to 0.9 and 1.2; the surface energy is untested."}, "notes": ["The band edges are the crystal's own, and leave out the face's states in the gap.", "The cut breaks 18.9 Pr–O (2.38 to 2.64 Å) bonds per nm², for the two new faces together.", "The band edges leave out the 4f levels of Pr, which may really lie in the gap and set the ionisation energy or the affinity.", "The slab is bare and stoichiometric. A learned potential (PET-OMat) chose its cut and starting positions, from which r²SCAN relaxed it, with its middle held. A reconstruction may have been missed.", "The values leave out spin–orbit coupling.", "The remaining notes are on the crystal's structure and ground state.", "Pr is calculated as trivalent, with its 4f electrons held in the core, so their moment and levels are left out. Its PAW file is pslibrary's, regenerated with an added f projector that was set by agreement with VASP.", "Pr's filled 4f level can really lie above the anions' bands, and narrow the gap greatly.", "The gap in r²SCAN is usually too narrow, unless a real 4f level lies inside it.", "The ground state's values with spin–orbit coupling are our DFT code's without it, plus the changes that VASP finds in r²SCAN, since our DFT code can't add it with our PAW files that hold 4f electrons in the core."], "structure": {"cell": {"a": 8.774, "c": 5.578}, "sites": [["Pr", "6c", 0.0842, 0.3592, 0], ["W", "2b", "1/3", "2/3", 0.459], ["B", "2a", 0, 0, 0.3431], ["O", "6c", 0.0449, 0.1741, 0.3508], ["O", "6c", 0.1402, 0.6213, 0.2352], ["O", "6c", 0.2013, 0.7285, 0.6604]], "relaxed_in": "r²SCAN", "starting_structure": "a calculated one from the Materials Project", "slab": {"atoms": 140, "thickness_A": 21.9, "surface_cell": {"a": 5.58, "b": 15.2, "gamma": 90.0}}}, "values": {"surface_energy_J_per_m2": 1.1, "ionisation_energy_eV": 5.29, "electron_affinity_eV": 1.48, "ionisation_energy_hse06_eV": 6.01, "electron_affinity_hse06_eV": 1.12, "gap_at_face_eV": 3.63, "filled_surface_states_above_valence_top_eV": 0.18, "tensile_surface_stress_averaged_over_directions_N_per_m": 0.3, "outer_atoms_move_out_from_slab_middle_A": {"Pr": -0.34}}, "ground_state": {"method": "r²SCAN", "program": "our DFT code", "energy_above_hull_meV_per_atom": 0, "magnetic_order_without_4f_moments": "none"}, "run_times": {"this_property": ["The learned potential PET-OMat, first guess at the structure, which DFT may not use (28 atoms): 8 s on 4 vCPUs (Intel Xeon).", "The learned potential PET-OMat, screening and relaxations of candidate slabs, 5 runs: from 2.2 min (at most 128 atoms, 1 face) to 7.5 min (at most 128 atoms, 11 faces) on 16 vCPUs, summing to 22 min.", "Our DFT code, r²SCAN relaxation in a fixed cell, 4 runs (6 k-points, cell with vacuum): from 40 s (56 atoms, 9 steps) to 3.2 min (140 atoms, 6 steps) on 16 vCPUs, summing to 5.8 min.", "Our DFT code, r²SCAN single point, 14 runs: from 24 s (84 atoms, 3 k-points, cell with vacuum) to 20 min (140 atoms, 42 k-points, cell with vacuum) on 16 vCPUs, summing to 72 min.", "Our DFT code, r²SCAN single point, 4 runs (28 atoms): from 40 s to 66 s (both of those: 48 k-points) on 4 vCPUs (Intel Xeon), summing to 3.2 min.", "Our DFT code, r²SCAN single point with band energies, 2 runs (cell with vacuum): 2.8 min (140 atoms, 8 k-points, bands at 18 k-points) and 3.6 min (84 atoms, 12 k-points, bands at 22 k-points) on 16 vCPUs.", "Our DFT code, r²SCAN single point with band energies (28 atoms, 36 k-points, bands at 1 k-point): 25 s on 4 vCPUs (Intel Xeon).", "Our DFT code, HSE06 single point with band energies (28 atoms, 36 k-points, bands at 3 k-points): 5.2 min on 16 vCPUs (Intel Xeon).", "Our DFT code, HSE06 single point, 2 runs (cell with vacuum): 8.2 min (56 atoms, 6 k-points) and 45 min (84 atoms, 3 k-points) on 16 vCPUs.", "Together these used 44 vCPU-hours.", "These runs were for 5 cuts of its faces together."]}}